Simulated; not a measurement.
{"formula": "SrAl2TeO6", "space_group": "C2/c", "property": "electric field gradients and quadrupole couplings", "method": {"name": "r²SCAN", "program": "dft", "known_error": "In our tests on 74 crystals, 83 quadrupole couplings of various elements lay typically 10% from the measured ones, and within 25% four times in five, though small ones can be far off."}, "notes": ["The gradients are for atoms at rest. Vzz is the tensor's principal value of largest size. A coupling is the size of eQVzz/h, for the isotope's tabulated quadrupole moment Q (Stone, IAEA, INDC(NDS)-0833, 2021). A site's number counts its element's sites in the structure's order.", "Spin–orbit coupling is left out, which can move the gradients at and beside Te. In our tests it moved some heavy elements' by next to nothing, and Bi's in Bi₂Se₃ by over half.", "The remaining notes are on the crystal's structure and ground state.", "The gap in r²SCAN is typically 20 to 30% too narrow, by our tests."], "caution": "Some of these results are doubtful; see the notes after them.", "values": {"sites": {"Sr": {"Vzz_1e21_V_per_m2": 4.82, "asymmetry": 0.93, "isotope": "87Sr", "quadrupole_coupling_size_MHz": 35.5, "highest_NQR_line_MHz": 5.48}, "Al": {"Vzz_1e21_V_per_m2": 1.9, "asymmetry": 0.59, "Vzz_axis": "at 76° to its shortest bond (to O)", "isotope": "27Al", "quadrupole_coupling_size_MHz": 6.73, "highest_NQR_line_MHz": 1.91}, "Te": {"Vzz_1e21_V_per_m2": -45.3, "asymmetry": 0.28}, "O1": {"Vzz_1e21_V_per_m2": 11.1, "asymmetry": 0.24, "isotope": "17O", "quadrupole_coupling_size_MHz": 6.89, "highest_NQR_line_MHz": 2.04}, "O2": {"Vzz_1e21_V_per_m2": 6.28, "asymmetry": 0.38, "isotope": "17O", "quadrupole_coupling_size_MHz": 3.89, "highest_NQR_line_MHz": 1.14}, "O3": {"Vzz_1e21_V_per_m2": 4.19, "asymmetry": 0.49, "isotope": "17O", "quadrupole_coupling_size_MHz": 2.59, "highest_NQR_line_MHz": 0.745}}}, "structure": {"cell": {"a": 10.398, "b": 9.767, "c": 5.727, "beta": 106.48}, "sites": [["Sr", "4e", 0, 0.158, 0.25], ["Al", "8f", 0.2162, 0.0935, 0.7994], ["Te", "4e", 0, 0.6308, 0.25], ["O", "8f", 0.115, 0.2388, 0.6688], ["O", "8f", 0.1169, 0.3524, 0.1063], ["O", "8f", 0.1682, 0.0147, 0.0392]], "relaxed_in": "r²SCAN", "starting_structure": "a calculated one from the Alexandria database"}, "ground_state": {"method": "r²SCAN", "program": "dft", "energy_above_hull_meV_per_atom": 50, "magnetic_order": "none"}, "notes_on_the_results": {"notes": ["By Löwdin's projections, Al's p orbital along the axis of Vzz holds 0.41 electrons, and the two across it 0.41 each on average. These counts move charge from anions to cations, so they compare only between sites with like neighbours, and to about 0.03 electron. In our tests an imbalance of under 0.2 electron followed the gradient poorly.", "Where the asymmetry is near 1, Vzz's sign and axis say little."]}, "run_times": {"this_property": ["r²SCAN single point with electric field gradients (20 atoms, 144 k-points): 9 s on 16 vCPUs (AMD EPYC).", "r²SCAN single point (20 atoms, 144 k-points): 11 s on 16 vCPUs (AMD EPYC).", "Together these used 5.3 vCPU-minutes."]}}